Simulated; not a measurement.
{"subject": "A step of wet etching: the Si–Si bond of Si(SiH₃)F₂–SiH₃, attacked in water by HF₂⁻, with 6 further water molecules", "context": "The cluster is a free molecule that stands for one site of silicon, with no lattice to hold it. The etchant is met in buffered and dilute HF. Clusters and etchants are crossed systematically, so this needn't be a workable etch, and one step's rate isn't a film's etch rate.", "cluster_smiles": "F[Si:1](F)([SiH3])[SiH3:2]", "etchant_smiles": "[F-:3].F", "numbered_atoms": "1 is the centre, 2 leaves it, and 3 or an atom like it attacks. Protons on N, O, S and halogens are free to move, so the names are of the starting forms.", "total_charge": -1, "method": {"search": "A learned potential (OrbMol-v2), with a correction for the solvent that we fitted to DFT, searched at random for the complexes, intermediates and saddles, with protons passing directly or by way of the other molecules. It kept only paths on which the named etchant breaks the named bond, though a water may bind the centre too, and which leave the cluster's other bonds whole. So an attack by another of the molecules, on another bond or on a capping group may be faster. Most of that search ran on a quicker network that we taught to copy the potential, which then refined the lowest. All structures are closed shells, so no path by way of radicals, or of the solid's own electrons and holes, was searched.", "structures_and_vibrations": "B3LYP-D4 in PySCF, in a C-PCM continuum of water with SMD's radii (but at least 2 Å for metals), then converged the lowest candidates, followed each saddle downhill to both its ends by relaxations in short steps, and gave the vibrations, by differences of its forces. Its basis is def2-SVP on H to F, and def2-TZVP on heavier atoms without the main groups' f functions, with diffuse functions on N, chalcogens and halogens. Every structure, vibration and energy here is from DFT or beyond. ", "energies": "Final energies are single points by PySCF, in the def2-TZVPD basis with density fitting, in SMD's continuum of water at 25 °C, with SMD18's radii for Br and I and at least 2 Å for each metal. Elements past Kr have def2's scalar-relativistic core potentials, and there is no other relativity, no spin–orbit coupling and no counterpoise correction. The second continuum is C-PCM, with 1.2 times the van der Waals radii (1.32 Å for H, and at least 2.4 Å for metals) and no surface tensions. The values in a vacuum are on the same structures. There most ions with two or more negative charges don't bind their last electrons, which only the basis holds in. CCSD(T) is a composite estimate of its basis limit in a vacuum, with ωB97M-V's solvation energy added: Hartree–Fock in quadruple zeta, MP2's correlation extrapolated from triple and quadruple zeta (both by PySCF), and Psi4's DLPNO-CCSD(T) less its local MP2 in triple zeta, with its normal cut-offs, but for a tight one on pairs and looser ones on triples. The bases are jun-cc-pV(n+d)Z for H, B to F and Al to Cl, cc-pwCVnZ for the d block, and aug-cc-pwCVnZ less its highest diffuse shell for the heavier p block, with core potentials from Cu on. The d block's outer cores and the heavier p block's d shells are correlated, and other cores are frozen. On 14 small reactions of ours, the local approximation was 0.014 eV (0.6% of their mean size) from canonical CCSD(T) on average, and at most 0.04 eV (3%), and bound every complex a little too weakly.", "charges_and_bond_orders": "Charges, Wiberg's bond orders (both in intrinsic atomic orbitals) and frontier levels are ωB97M-V's in SMD. Atoms are numbered by their lines in that point's own structure, and angles are in degrees.", "free_energies": "A free energy adds to each method's energy the zero-point and thermal terms of a rigid rotor and harmonic oscillator, with Grimme's free-rotor entropy for soft modes, at 1 mol/L. Each state is the lowest arrangement that was found for it, with no symmetry number or entropy of conformers, so values are for one bond. Changes of conformer and of hydrogen bonds, the moves of protons away from an intermediate's centre or within the reactants' and products' complexes, and a metal's uptake of water are all taken to be fast.", "barriers_and_rates": "The barrier is the largest rise in free energy along the path, from the separate reactants, their complex, or any intermediate that is reached before that rise's top. B3LYP-D4, with estimated thermal terms, judges which minima off the path are so reached. But where such a minimum seemed deep enough to raise the barrier, and its way in lay within about 30 kJ/mol of that top, ωB97M-V at 25 °C settles it for all methods. Every method's barrier is along the path that is lowest by ωB97M-V, which needn't be its own lowest. Rates are Eyring's, with no tunnelling or recrossing. The continuum is that of pure water at 25 °C at every temperature, which is a rough stand-in for a hot or concentrated bath, and its own entropy is counted in the energy. Bringing molecules together costs a gas's entropy here, so a barrier from the separate reactants probably grows too fast with temperature, by roughly 15 kJ/mol in 100 K, and these rates give no reliable activation energy."}, "known_errors": "These calculations missed their check against measurements, in every method. On 31 measured rates of molecules in water, ωB97M-V's barriers are 13 kJ/mol (17%) off on average, which is over a hundredfold in rate. It orders 49 of 53 clearly different pairs of molecules' rates rightly, but its differences are about as far off as the measured ones are large. Against 19 etch rates of Si, Ge and their compounds, each taken as one site's barrier, it's 27 kJ/mol (30%) off, and orders only 16 of 21 clear pairs rightly, so it doesn't predict selectivities. Its 22 activation energies are 30 kJ/mol (51%) too low on average. No molecule tested an oxidation, fluoride's attack on Si, or any bond of Si or Ge but Si–O, and nothing tested HfO₂, ZrO₂, a low-k film or any III–V compound but AlN. For Si–Si and Si–H bonds, ωB97M-V's barriers are 4 kJ/mol (5%) off on average against five etch rates of silicon, in baths with no oxidant. In our own tests, three new searches in place of the one, with an earlier and less thorough way of following them up, moved 102 barriers by 4 kJ/mol (6%) on average, 13 of them by over 10, and by at most 26. Converging and vibrating the structures again in a triple-zeta basis on every atom moved 21 smaller cases' barriers by 1.2 kJ/mol (1.4%) on average, and by at most 4. The forces leave out the grid's response. Adding it, on a finer grid, moved 34 structures' free energies by 0.3 kJ/mol on average (0.4% of a typical barrier), and by at most 3.", "separate_reactants": {"about": "The zero of every level is the cluster alone at 1 mol/L, and the etchant together with its waters at 1 mol/L, each in the continuum.", "cluster": {"centre": "Si2", "centre's_charge": 1.17, "centre's_neighbours": [{"atoms": "Si2–Si5", "group": "SiH₃, which leaves", "length_ang": 2.356, "bond_order": 0.94, "charge": 0.35}, {"atoms": "Si2–F1", "group": "F", "length_ang": 1.63, "bond_order": 0.62, "charge": -0.58, "hydrogen_bonds_accepted": 0, "angle_from_the_leaving_atom": 108}, {"atoms": "Si2–F3", "group": "F", "length_ang": 1.63, "bond_order": 0.62, "charge": -0.58, "hydrogen_bonds_accepted": 0, "angle_from_the_leaving_atom": 108}, {"atoms": "Si2–Si4", "group": "SiH₃", "length_ang": 2.356, "bond_order": 0.94, "charge": 0.35, "angle_from_the_leaving_atom": 120}], "highest_filled_eV": -9.652, "lowest_empty_eV": 0.825}, "etchant_with_its_waters": {"molecules": "HF₂⁻ + 6 H₂O", "highest_filled_eV": -11.17}}, "mechanism": "associative: the centre takes a new group, and the bond breaks afterwards", "lowest_path_found": [{"point": "the reactants' complex", "molecules": "Si₃H₆F₂ + HF₂⁻ + 6 H₂O", "free_energy_at_25_C_kJ_per_mol": {"ωB97M-V": 16.8, "PBE0-D3(BJ)": 25.0, "r²SCAN-D4": 20.6, "LC-ωPBE-D3(BJ)": 22.7, "ωB97M-V in C-PCM": 21.7}, "energy_without_thermal_terms_by_ωB97M-V_kJ_per_mol": -38.0, "centre": "Si2", "centre's_charge": 1.16, "centre's_neighbours": [{"atoms": "Si2–Si5", "group": "SiH₃, which leaves", "length_ang": 2.35, "bond_order": 0.94, "charge": 0.35}, {"atoms": "Si2–F1", "group": "F", "length_ang": 1.649, "bond_order": 0.58, "charge": -0.61, "hydrogen_bonds_accepted": 0, "angle_from_the_leaving_atom": 105}, {"atoms": "Si2–F3", "group": "F", "length_ang": 1.632, "bond_order": 0.62, "charge": -0.59, "hydrogen_bonds_accepted": 0, "angle_from_the_leaving_atom": 111}, {"atoms": "Si2–Si4", "group": "SiH₃", "length_ang": 2.348, "bond_order": 0.94, "charge": 0.35, "angle_from_the_leaving_atom": 122}]}, {"point": "saddle 1", "what": "Between the two ends of its descents, Si2–F6 forms.", "unstable_mode_per_cm": "70i", "that_mode_mostly_changes": ["Si2–F6"], "free_energy_at_25_C_kJ_per_mol": {"ωB97M-V": 26.2, "PBE0-D3(BJ)": 34.0, "r²SCAN-D4": 25.4, "LC-ωPBE-D3(BJ)": 26.2, "ωB97M-V in C-PCM": 43.9}, "energy_without_thermal_terms_by_ωB97M-V_kJ_per_mol": -25.1, "centre": "Si2", "centre's_charge": 1.16, "centre's_neighbours": [{"atoms": "Si2–Si5", "group": "SiH₃, which leaves", "length_ang": 2.343, "bond_order": 0.94, "charge": 0.35}, {"atoms": "Si2–F1", "group": "F", "length_ang": 1.667, "bond_order": 0.55, "charge": -0.62, "hydrogen_bonds_accepted": 0, "angle_from_the_leaving_atom": 102}, {"atoms": "Si2–F3", "group": "F", "length_ang": 1.638, "bond_order": 0.61, "charge": -0.59, "hydrogen_bonds_accepted": 0, "angle_from_the_leaving_atom": 113}, {"atoms": "Si2–Si4", "group": "SiH₃", "length_ang": 2.347, "bond_order": 0.94, "charge": 0.35, "angle_from_the_leaving_atom": 126}, {"atoms": "Si2–F6", "group": "F", "length_ang": 2.297, "bond_order": 0.17, "charge": -0.63, "hydrogen_bonds_accepted": 4, "angle_from_the_leaving_atom": 76}]}, {"point": "intermediate 1", "what": "an adduct", "molecules": "Si₃H₆F₃⁻ + HF + 6 H₂O", "free_energy_at_25_C_kJ_per_mol": {"ωB97M-V": 2.1, "PBE0-D3(BJ)": 4.6, "r²SCAN-D4": 2.9, "LC-ωPBE-D3(BJ)": 2.7, "ωB97M-V in C-PCM": 1.6}, "energy_without_thermal_terms_by_ωB97M-V_kJ_per_mol": -51.9, "centre": "Si2", "centre's_charge": 1.2, "centre's_neighbours": [{"atoms": "Si2–Si5", "group": "SiH₃, which leaves", "length_ang": 2.353, "bond_order": 0.92, "charge": 0.32}, {"atoms": "Si2–F1", "group": "F", "length_ang": 1.821, "bond_order": 0.39, "charge": -0.62, "hydrogen_bonds_accepted": 2, "angle_from_the_leaving_atom": 87}, {"atoms": "Si2–F3", "group": "F", "length_ang": 1.669, "bond_order": 0.57, "charge": -0.58, "hydrogen_bonds_accepted": 1, "angle_from_the_leaving_atom": 117}, {"atoms": "Si2–Si4", "group": "SiH₃", "length_ang": 2.355, "bond_order": 0.92, "charge": 0.31, "angle_from_the_leaving_atom": 127}, {"atoms": "Si2–F6", "group": "F", "length_ang": 1.732, "bond_order": 0.47, "charge": -0.66, "hydrogen_bonds_accepted": 0, "angle_from_the_leaving_atom": 95}]}, {"point": "saddle 2", "what": "Between the two ends of its descents, Si2–F7 forms and H21 moves from F7 to O8.", "unstable_mode_per_cm": "119i", "that_mode_mostly_changes": ["Si2–F7"], "free_energy_at_25_C_kJ_per_mol": {"ωB97M-V": 33.2, "PBE0-D3(BJ)": 41.3, "r²SCAN-D4": 30.2, "LC-ωPBE-D3(BJ)": 40.0, "ωB97M-V in C-PCM": 39.3}, "energy_without_thermal_terms_by_ωB97M-V_kJ_per_mol": -26.2, "centre": "Si2", "centre's_charge": 1.27, "centre's_neighbours": [{"atoms": "Si2–Si5", "group": "SiH₃, which leaves", "length_ang": 2.37, "bond_order": 0.88, "charge": 0.28}, {"atoms": "Si2–F1", "group": "F", "length_ang": 1.763, "bond_order": 0.44, "charge": -0.62, "hydrogen_bonds_accepted": 1, "angle_from_the_leaving_atom": 89}, {"atoms": "Si2–F3", "group": "F", "length_ang": 1.705, "bond_order": 0.51, "charge": -0.6, "hydrogen_bonds_accepted": 1, "angle_from_the_leaving_atom": 155}, {"atoms": "Si2–Si4", "group": "SiH₃", "length_ang": 2.376, "bond_order": 0.87, "charge": 0.24, "angle_from_the_leaving_atom": 105}, {"atoms": "Si2–F6", "group": "F", "length_ang": 1.724, "bond_order": 0.48, "charge": -0.65, "hydrogen_bonds_accepted": 0, "angle_from_the_leaving_atom": 92}, {"atoms": "Si2–F7", "group": "F", "length_ang": 2.327, "bond_order": 0.16, "charge": -0.61, "hydrogen_bonds_accepted": 2, "angle_from_the_leaving_atom": 76}], "other_changing_bonds": [{"atoms": "F7–H21", "length_ang": 1.359, "bond_order": 0.24}, {"atoms": "O8–H21", "length_ang": 1.06, "bond_order": 0.59}], "other_imaginary_modes_counted_as_real_per_cm": ["11i"]}, {"point": "intermediate 2", "what": "an adduct", "molecules": "Si₃H₆F₄²⁻ + H₃O⁺ + 5 H₂O", "free_energy_at_25_C_kJ_per_mol": {"ωB97M-V": 8.9, "PBE0-D3(BJ)": 17.2, "r²SCAN-D4": 7.8, "LC-ωPBE-D3(BJ)": 17.0, "ωB97M-V in C-PCM": 16.3}, "energy_without_thermal_terms_by_ωB97M-V_kJ_per_mol": -49.0, "centre": "Si2", "centre's_charge": 1.37, "centre's_neighbours": [{"atoms": "Si2–Si5", "group": "SiH₃, which leaves", "length_ang": 2.426, "bond_order": 0.79, "charge": 0.17}, {"atoms": "Si2–F1", "group": "F", "length_ang": 1.729, "bond_order": 0.47, "charge": -0.66, "hydrogen_bonds_accepted": 0, "angle_from_the_leaving_atom": 92}, {"atoms": "Si2–F3", "group": "F", "length_ang": 1.807, "bond_order": 0.4, "charge": -0.61, "hydrogen_bonds_accepted": 1, "angle_from_the_leaving_atom": 92}, {"atoms": "Si2–Si4", "group": "SiH₃", "length_ang": 2.417, "bond_order": 0.8, "charge": 0.19, "angle_from_the_leaving_atom": 93}, {"atoms": "Si2–F6", "group": "F", "length_ang": 1.762, "bond_order": 0.43, "charge": -0.61, "hydrogen_bonds_accepted": 1, "angle_from_the_leaving_atom": 90}, {"atoms": "Si2–F7", "group": "F", "length_ang": 1.754, "bond_order": 0.45, "charge": -0.62, "hydrogen_bonds_accepted": 1, "angle_from_the_leaving_atom": 176}]}, {"point": "held point 1", "what": "No lower saddle was found for this part, in which Si2–Si5 breaks. In its place this is the structure relaxed with Si2–Si5 held apart, from which DFT falls to the bonded side when it's let go.", "force_left_on_that_bond_eV_per_ang": 0.02, "free_energy_at_25_C_kJ_per_mol": {"ωB97M-V": 41.1, "PBE0-D3(BJ)": 55.1, "r²SCAN-D4": 47.2, "LC-ωPBE-D3(BJ)": 65.9, "ωB97M-V in C-PCM": 51.2}, "energy_without_thermal_terms_by_ωB97M-V_kJ_per_mol": -15.0, "centre": "Si2", "centre's_charge": 1.65, "centre's_neighbours": [{"atoms": "Si2–Si5", "group": "SiH₃, which leaves", "length_ang": 3.819, "bond_order": 0.05, "charge": -0.32}, {"atoms": "Si2–F1", "group": "F", "length_ang": 1.697, "bond_order": 0.51, "charge": -0.64, "hydrogen_bonds_accepted": 0, "angle_from_the_leaving_atom": 83}, {"atoms": "Si2–F3", "group": "F", "length_ang": 1.653, "bond_order": 0.57, "charge": -0.57, "hydrogen_bonds_accepted": 1, "angle_from_the_leaving_atom": 68}, {"atoms": "Si2–Si4", "group": "SiH₃", "length_ang": 2.335, "bond_order": 0.91, "charge": 0.29, "angle_from_the_leaving_atom": 69}, {"atoms": "Si2–F6", "group": "F", "length_ang": 1.784, "bond_order": 0.42, "charge": -0.6, "hydrogen_bonds_accepted": 2, "angle_from_the_leaving_atom": 96}, {"atoms": "Si2–F7", "group": "F", "length_ang": 1.646, "bond_order": 0.59, "charge": -0.6, "hydrogen_bonds_accepted": 0, "angle_from_the_leaving_atom": 173}]}, {"point": "intermediate 3", "what": "an intermediate with the bond broken and a new group on the centre", "molecules": "Si₂H₃F₄⁻ + SiH₃⁻ + H₃O⁺ + 5 H₂O", "free_energy_at_25_C_kJ_per_mol": {"ωB97M-V": 26.2, "PBE0-D3(BJ)": 34.8, "r²SCAN-D4": 27.4, "LC-ωPBE-D3(BJ)": 46.8, "ωB97M-V in C-PCM": 33.3}, "energy_without_thermal_terms_by_ωB97M-V_kJ_per_mol": -29.5, "centre": "Si2", "centre's_charge": 1.67, "centre's_neighbours": [{"atoms": "Si2–Si5", "group": "SiH₃, which leaves", "length_ang": 4.425, "bond_order": 0, "charge": -0.28}, {"atoms": "Si2–F1", "group": "F", "length_ang": 1.641, "bond_order": 0.6, "charge": -0.6, "hydrogen_bonds_accepted": 0, "angle_from_the_leaving_atom": 163}, {"atoms": "Si2–F3", "group": "F", "length_ang": 1.647, "bond_order": 0.58, "charge": -0.58, "hydrogen_bonds_accepted": 1, "angle_from_the_leaving_atom": 57}, {"atoms": "Si2–Si4", "group": "SiH₃", "length_ang": 2.344, "bond_order": 0.9, "charge": 0.28, "angle_from_the_leaving_atom": 71}, {"atoms": "Si2–F6", "group": "F", "length_ang": 1.764, "bond_order": 0.44, "charge": -0.6, "hydrogen_bonds_accepted": 2, "angle_from_the_leaving_atom": 80}, {"atoms": "Si2–F7", "group": "F", "length_ang": 1.704, "bond_order": 0.5, "charge": -0.65, "hydrogen_bonds_accepted": 0, "angle_from_the_leaving_atom": 100}]}, {"point": "saddle 3", "what": "Between the two ends of its descents, H27 moves from O11 to Si5 and H31 moves from O13 to O11.", "unstable_mode_per_cm": "670i", "that_mode_mostly_changes": ["O13–H31", "O11–H31"], "free_energy_at_25_C_kJ_per_mol": {"ωB97M-V": 21.6, "PBE0-D3(BJ)": 28.2, "r²SCAN-D4": 19.0, "LC-ωPBE-D3(BJ)": 39.4, "ωB97M-V in C-PCM": 26.6}, "energy_without_thermal_terms_by_ωB97M-V_kJ_per_mol": -24.1, "note": "By ωB97M-V, with the thermal terms, it lies under a neighbouring minimum, and so is no barrier from that side.", "centre": "Si2", "centre's_charge": 1.67, "centre's_neighbours": [{"atoms": "Si2–Si5", "group": "SiH₃, which leaves", "length_ang": 4.371, "bond_order": 0, "charge": -0.22}, {"atoms": "Si2–F1", "group": "F", "length_ang": 1.639, "bond_order": 0.6, "charge": -0.6, "hydrogen_bonds_accepted": 0, "angle_from_the_leaving_atom": 162}, {"atoms": "Si2–F3", "group": "F", "length_ang": 1.645, "bond_order": 0.58, "charge": -0.58, "hydrogen_bonds_accepted": 1, "angle_from_the_leaving_atom": 56}, {"atoms": "Si2–Si4", "group": "SiH₃", "length_ang": 2.344, "bond_order": 0.9, "charge": 0.28, "angle_from_the_leaving_atom": 71}, {"atoms": "Si2–F6", "group": "F", "length_ang": 1.772, "bond_order": 0.43, "charge": -0.6, "hydrogen_bonds_accepted": 2, "angle_from_the_leaving_atom": 80}, {"atoms": "Si2–F7", "group": "F", "length_ang": 1.702, "bond_order": 0.51, "charge": -0.65, "hydrogen_bonds_accepted": 0, "angle_from_the_leaving_atom": 101}], "other_changing_bonds": [{"atoms": "Si5–H27", "length_ang": 2.153, "bond_order": 0.27}, {"atoms": "O11–H27", "length_ang": 1.054, "bond_order": 0.62}, {"atoms": "O11–H31", "length_ang": 1.202, "bond_order": 0.43}, {"atoms": "O13–H31", "length_ang": 1.219, "bond_order": 0.41}]}, {"point": "the products' complex", "molecules": "Si₂H₃F₄⁻ + SiH₄ + 6 H₂O", "free_energy_at_25_C_kJ_per_mol": {"ωB97M-V": -134.9, "PBE0-D3(BJ)": -104.0, "r²SCAN-D4": -118.7, "LC-ωPBE-D3(BJ)": -117.8, "ωB97M-V in C-PCM": -131.1}, "energy_without_thermal_terms_by_ωB97M-V_kJ_per_mol": -183.6, "centre": "Si2", "centre's_charge": 1.68, "centre's_neighbours": [{"atoms": "Si2–Si5", "group": "SiH₄, which leaves", "length_ang": 4.176, "bond_order": 0, "charge": 0.58}, {"atoms": "Si2–F1", "group": "F", "length_ang": 1.641, "bond_order": 0.59, "charge": -0.59, "hydrogen_bonds_accepted": 0}, {"atoms": "Si2–F3", "group": "F", "length_ang": 1.643, "bond_order": 0.6, "charge": -0.6, "hydrogen_bonds_accepted": 0}, {"atoms": "Si2–Si4", "group": "SiH₃", "length_ang": 2.346, "bond_order": 0.89, "charge": 0.26}, {"atoms": "Si2–F6", "group": "F", "length_ang": 1.706, "bond_order": 0.5, "charge": -0.65, "hydrogen_bonds_accepted": 0}, {"atoms": "Si2–F7", "group": "F", "length_ang": 1.758, "bond_order": 0.44, "charge": -0.61, "hydrogen_bonds_accepted": 2}]}], "barrier": {"at_25_C_kJ_per_mol": {"ωB97M-V": 41.1, "PBE0-D3(BJ)": 55.1, "r²SCAN-D4": 47.2, "LC-ωPBE-D3(BJ)": 65.9, "ωB97M-V in C-PCM": 51.2}, "range_over_the_methods_kJ_per_mol": 24.8, "that_range_as_percent_of_ωB97M-V's_barrier": 60, "by_ωB97M-V_it_runs": "from the separate reactants to held point 1", "its_parts_by_ωB97M-V_kJ_per_mol": {"energy_in_a_vacuum": 50.6, "the_continuum": -65.5, "zero_point_energy": 3.0, "thermal_enthalpy": 1.7, "minus_T_times_entropy": 51.5}, "the_same_rise_by_the_structures'_B3LYP-D4_kJ_per_mol": 75.2}, "rates": [{"celsius": 25, "barrier_by_ωB97M-V_kJ_per_mol": 41.1, "log10_of_the_rate_per_second_with_1_mol_per_L_of_etchant": {"ωB97M-V": 5.6, "PBE0-D3(BJ)": 3.1, "r²SCAN-D4": 4.5, "LC-ωPBE-D3(BJ)": 1.2, "ωB97M-V in C-PCM": 3.8}, "log10_of_the_dilute_rate_constant_from_the_separate_reactants_by_ωB97M-V_L_per_mol_s": 5.6}, {"celsius": 80, "barrier_by_ωB97M-V_kJ_per_mol": 51.4, "log10_of_the_rate_per_second_with_1_mol_per_L_of_etchant": {"ωB97M-V": 5.3, "PBE0-D3(BJ)": 3.2, "r²SCAN-D4": 4.4, "LC-ωPBE-D3(BJ)": 1.6, "ωB97M-V in C-PCM": 3.8}}], "net_reaction": {"about": "That bond's reaction with the neutral reagent, between separate molecules in the continuum with no explicit water, each at 1 mol/L but for water, which is pure. Against eight measured equilibria, ωB97M-V's net reactions are 28 kJ/mol (109%) too favourable for the four in which HF replaces a borate's OH, and 6 (47%) off on average for the rest. Against the NBS tables (Wagman et al., J. Phys. Chem. Ref. Data 11, Suppl. 2, 1982), ωB97M-V in SMD hydrates a lone HF 14 kJ/mol (43%) too weakly, and a water 4 kJ/mol (16%) too strongly, which by itself makes the side with HF too high.", "smiles": "F + F[Si](F)([SiH3])[SiH3] >> F[Si](F)(F)[SiH3] + [SiH4]", "free_energy_at_25_C_kJ_per_mol": {"ωB97M-V": -158.3, "PBE0-D3(BJ)": -135.7, "r²SCAN-D4": -154.2, "LC-ωPBE-D3(BJ)": -142.3, "CCSD(T)": -155.2, "ωB97M-V in C-PCM": -159.9}, "energy_without_thermal_terms_by_ωB97M-V_kJ_per_mol": -152.3}, "other_saddles_or_held_points": {"about": "These are the structures' own B3LYP-D4 energies, with no thermal terms, above the reactants' complex. None is on the paths above.", "list": [{"between": ["the products' complex", "intermediate 2"], "is_a_saddle": true, "energy_kJ_per_mol": 57.8, "changing_bonds_ang": ["Si–Si 3.09", "Si–H 2.41", "O–H 1.11", "O–H 1.34"]}, {"between": ["the products' complex", "an intermediate with the bond broken and a new group on the centre"], "is_a_saddle": false, "energy_kJ_per_mol": 71.9, "changing_bonds_ang": ["Si–F 3.68"]}, {"between": ["intermediate 1", "an intermediate with the bond broken and a new group on the centre"], "is_a_saddle": false, "energy_kJ_per_mol": 74.3, "changing_bonds_ang": ["Si–Si 3.81"]}]}, "starts_in_the_search": 7435, "doubts": ["Some of these results are doubtful; see the notes after them."], "series": ["Si–SiH₃, with F or SiH₃ on the centre, in which what changes is the number of SiH₃ groups on the centre", "Si(SiH₃)–SiH₃, with H or F on the centre, in which what changes is the number of F groups on the centre", "Si(SiH₃)–SiH₃, with OH or F on the centre, in which what changes is the number of F groups on the centre", "MF₂ with two M′H₃ groups, one of which leaves, in which what changes is the elements M and M′", "Si(SiH₃)F₂–SiH₃ with each etchant"], "structures_ang": {"the separate cluster": ["F 0.910 0.989 1.767", "Si 0.670 0.075 0.439", "F 2.112 -0.649 0.212", "Si 0.292 1.518 -1.384", "Si -0.909 -1.588 0.980", "H 1.452 2.432 -1.536", "H -0.944 2.298 -1.127", "H 0.124 0.700 -2.611", "H -2.196 -0.929 1.316", "H -0.420 -2.374 2.141", "H -1.090 -2.474 -0.197"], "the reactants' complex": ["F 2.418 4.376 -0.026", "Si 1.630 2.928 0.024", "F 1.604 2.577 -1.570", "Si 3.070 1.482 1.187", "Si -0.525 3.429 0.817", "F 0.444 0.712 0.063", "F -0.546 -0.464 1.802", "O -2.158 -3.227 -0.589", "O -0.787 -2.019 -2.729", "O 1.469 -1.570 -1.131", "O -2.993 -0.694 0.307", "O -1.589 0.497 -1.790", "O 0.200 -2.994 0.958", "H 2.375 0.946 2.383", "H 3.492 0.361 0.311", "H 4.285 2.213 1.639", "H -0.764 2.696 2.085", "H -0.653 4.887 1.086", "H -1.550 3.039 -0.182", "H -0.091 0.085 1.039", "H -1.357 -3.315 -0.030", "H -2.563 -2.387 -0.269", "H -1.320 -2.519 -2.068", "H 0.078 -1.897 -2.272", "H 1.206 -0.692 -0.784", "H 1.183 -2.182 -0.420", "H -2.603 -0.215 -0.464", "H -2.299 -0.618 0.987", "H -1.346 -0.349 -2.234", "H -0.830 0.672 -1.194", "H 0.564 -3.588 1.632", "H -0.045 -2.171 1.431"], "saddle 1": ["F -3.809 1.589 2.103", "Si -2.508 1.038 1.217", "F -3.334 -0.030 0.290", "Si -1.261 -0.040 2.889", "Si -1.850 2.962 0.053", "F -0.747 0.337 -0.080", "F 1.293 -2.045 -2.392", "O 0.989 0.659 -2.454", "O -2.157 -0.460 -2.399", "O 3.725 -2.114 -1.311", "O 2.436 -1.583 1.083", "O 1.758 1.079 0.842", "O 0.254 -2.012 -0.241", "H -2.059 -0.145 4.141", "H -0.863 -1.405 2.463", "H -0.037 0.747 3.186", "H -0.454 3.314 0.416", "H -1.929 2.735 -1.412", "H -2.717 4.125 0.391", "H 0.683 -2.057 -1.242", "H 0.394 0.750 -1.690", "H 1.132 -0.312 -2.515", "H -1.688 -0.161 -1.596", "H -3.064 -0.606 -2.094", "H 2.866 -2.082 -1.803", "H 4.241 -1.371 -1.658", "H 3.032 -1.747 0.312", "H 2.311 -0.603 1.096", "H 0.843 0.909 0.532", "H 1.654 1.572 1.670", "H -0.206 -1.118 -0.166", "H 1.072 -1.927 0.368"], "intermediate 1": ["F -0.872 -1.029 0.536", "Si -0.597 -1.644 2.228", "F 0.852 -0.815 2.207", "Si -2.475 -0.456 3.005", "Si -0.588 -3.804 1.296", "F -0.256 -2.184 3.839", "F -0.850 0.063 -3.565", "O -0.807 2.193 -2.528", "O -1.020 1.702 0.088", "O 1.768 2.934 -2.785", "O 2.581 0.815 -1.267", "O 1.548 1.729 1.128", "O 0.756 -1.124 -1.684", "H -3.335 -1.343 3.839", "H -3.332 0.118 1.933", "H -2.039 0.669 3.883", "H -0.336 -4.893 2.281", "H 0.448 -3.911 0.230", "H -1.903 -4.083 0.652", "H 1.386 0.903 1.619", "H -0.841 1.035 -3.107", "H 0.121 2.540 -2.638", "H -1.125 0.734 0.177", "H -0.910 2.030 -1.544", "H 2.157 2.201 -2.245", "H 1.987 3.747 -2.305", "H 3.473 0.441 -1.331", "H 1.950 0.062 -1.442", "H 2.010 1.430 0.310", "H -0.118 1.852 0.465", "H 0.170 -0.779 -2.392", "H 0.195 -1.135 -0.881"], "saddle 2": ["F -1.916 0.183 1.046", "Si -0.878 -1.183 1.451", "F 0.359 -0.037 1.701", "Si -1.667 -1.407 3.681", "Si -2.282 -2.579 0.148", "F 0.328 -2.409 1.568", "F -0.040 -0.974 -0.710", "O -0.788 0.792 -2.183", "O -1.365 2.453 -0.312", "O 1.282 1.724 -3.425", "O 2.909 1.573 -1.272", "O 1.167 2.426 0.740", "O 2.573 -1.033 -0.696", "H -1.751 -2.840 4.106", "H -3.044 -0.858 3.880", "H -0.820 -0.739 4.720", "H -1.589 -3.752 -0.469", "H -2.978 -1.875 -0.972", "H -3.391 -3.183 0.961", "H 0.940 1.555 1.126", "H -0.460 -0.002 -1.562", "H 0.016 1.135 -2.709", "H -1.688 1.730 0.270", "H -1.050 1.532 -1.521", "H 1.607 1.138 -4.127", "H 1.973 1.693 -2.712", "H 3.842 1.831 -1.292", "H 2.892 0.603 -1.041", "H 1.820 2.214 0.036", "H -0.447 2.611 0.028", "H 1.579 -1.052 -0.656", "H 2.866 -1.270 0.196"], "intermediate 2": ["F 0.684 2.530 1.864", "Si 0.237 1.936 0.303", "F -0.110 1.228 -1.323", "Si -0.152 4.130 -0.631", "Si -2.071 1.663 0.996", "F 0.583 0.295 0.844", "F 1.921 1.998 -0.185", "O -2.250 -2.144 -0.315", "O 1.199 -3.694 0.971", "O -0.456 -1.211 -1.910", "O -0.627 -1.829 1.829", "O 1.703 -2.325 -1.337", "O 3.324 -0.245 -0.674", "H 0.875 4.669 -1.589", "H -0.306 5.231 0.381", "H -1.433 4.197 -1.414", "H -2.774 2.975 1.204", "H -2.284 0.945 2.300", "H -2.971 0.933 0.038", "H 2.317 -1.584 -1.090", "H -1.780 -2.058 0.554", "H -2.991 -1.518 -0.266", "H 0.518 -3.100 1.368", "H 0.739 -4.529 0.798", "H -1.191 -1.581 -1.298", "H -0.327 -0.240 -1.665", "H -0.200 -0.980 1.558", "H -0.924 -1.706 2.743", "H 1.562 -2.850 -0.507", "H 0.454 -1.708 -1.668", "H 3.938 0.002 -1.382", "H 2.795 0.568 -0.496"], "held point 1": ["F 0.072 3.836 -0.785", "Si 0.670 2.348 -0.231", "F -0.148 1.565 -1.436", "Si 0.245 2.864 2.006", "Si -2.988 1.724 0.674", "F 1.269 0.747 0.281", "F 2.177 2.674 -0.806", "O -2.153 -1.715 -0.019", "O 1.135 -3.601 0.364", "O -0.665 -1.081 -2.192", "O 0.112 -1.374 1.544", "O 1.477 -2.394 -1.879", "O 3.160 -0.586 -1.144", "H 1.515 3.469 2.541", "H -0.025 1.686 2.865", "H -0.802 3.896 2.201", "H -4.201 2.156 1.513", "H -3.734 0.545 0.008", "H -3.261 2.697 -0.480", "H 2.188 -1.694 -1.652", "H -1.420 -1.610 0.631", "H -2.690 -0.905 0.091", "H 0.761 -2.853 0.895", "H 0.436 -4.274 0.335", "H -1.258 -1.353 -1.439", "H -0.449 -0.149 -1.995", "H 0.523 -0.572 1.154", "H 0.065 -1.211 2.499", "H 1.337 -2.936 -1.017", "H 0.592 -1.861 -2.034", "H 3.506 -0.032 -1.861", "H 2.556 -0.004 -0.632"], "intermediate 3": ["F -2.144 2.610 -1.673", "Si -0.633 2.417 -1.064", "F 0.162 1.194 -1.827", "Si 0.189 3.739 0.689", "Si 3.114 0.623 0.460", "F -1.297 1.226 0.056", "F -0.004 3.535 -2.185", "O 1.477 -2.582 -0.628", "O -2.595 -1.047 -0.737", "O -0.367 -1.562 -2.343", "O 0.270 0.007 2.024", "O -2.248 -3.070 1.031", "O 0.201 -2.484 1.587", "H -0.579 5.017 0.685", "H 1.616 4.085 0.460", "H 0.053 3.136 2.038", "H 3.251 1.703 -0.607", "H 3.368 -0.564 -0.485", "H 4.546 0.702 0.989", "H -2.836 -2.979 1.797", "H 2.150 -1.876 -0.558", "H 0.817 -2.237 -1.289", "H -2.236 -0.186 -0.431", "H -3.456 -0.850 -1.137", "H -1.212 -1.507 -1.842", "H -0.076 -0.633 -2.375", "H 1.172 0.267 1.637", "H -0.366 0.424 1.408", "H -2.489 -2.329 0.419", "H 0.721 -2.572 0.699", "H 0.204 -1.461 1.802", "H -0.771 -2.746 1.400"], "saddle 3": ["F -2.130 2.597 -1.664", "Si -0.619 2.412 -1.056", "F 0.182 1.195 -1.821", "Si 0.196 3.710 0.717", "Si 3.074 0.619 0.447", "F -1.284 1.205 0.058", "F 0.005 3.540 -2.167", "O 1.518 -2.633 -0.680", "O -2.611 -1.057 -0.746", "O -0.367 -1.551 -2.344", "O 0.303 -0.043 1.904", "O -2.323 -3.061 1.081", "O 0.208 -2.444 1.616", "H -0.606 4.967 0.758", "H 1.610 4.097 0.477", "H 0.094 3.065 2.049", "H 3.212 1.741 -0.570", "H 3.427 -0.535 -0.498", "H 4.447 0.749 1.095", "H -2.908 -2.926 1.842", "H 2.190 -1.929 -0.605", "H 0.847 -2.269 -1.314", "H -2.253 -0.196 -0.441", "H -3.463 -0.856 -1.163", "H -1.212 -1.508 -1.842", "H -0.074 -0.622 -2.351", "H 1.235 0.232 1.497", "H -0.351 0.373 1.298", "H -2.540 -2.330 0.450", "H 0.707 -2.593 0.755", "H 0.229 -1.235 1.772", "H -0.743 -2.715 1.445"], "the products' complex": ["F -1.773 0.036 2.982", "Si -2.240 0.892 1.662", "F -3.784 0.558 1.213", "Si -0.858 2.369 0.474", "Si 1.386 0.392 3.673", "F -2.788 2.167 2.653", "F -1.717 -0.455 0.660", "O -0.282 1.117 -3.273", "O 1.908 -0.537 -2.763", "O 0.276 -2.690 -2.002", "O 0.605 -2.018 0.608", "O -1.811 -0.835 -2.104", "O 2.586 -0.224 -0.120", "H 0.245 1.694 -0.254", "H -1.688 3.092 -0.530", "H -0.265 3.392 1.376", "H 1.018 -1.040 3.764", "H 0.618 1.178 4.668", "H 2.836 0.541 3.954", "H -1.158 -1.569 -2.156", "H -0.525 1.153 -4.211", "H -0.906 0.461 -2.870", "H 1.203 0.112 -2.994", "H 1.414 -1.374 -2.620", "H 0.404 -2.588 -1.022", "H 0.267 -3.642 -2.182", "H 1.326 -1.364 0.435", "H -0.195 -1.470 0.726", "H -1.871 -0.649 -1.147", "H 2.378 -0.249 -1.089", "H 1.109 0.902 2.311", "H 2.281 0.647 0.178"]}, "notes_on_the_results": {"doubts": ["The highest point of the climb is held point 1, and no saddle, so the barrier is only a rough one.", "The structures' own method gives a barrier 34 kJ/mol higher, so ωB97M-V's own saddle may lie elsewhere."]}, "run_times": ["search by a learned potential (OrbMol-v2) plus a model of solvation (32 atoms): 885 s on 32 vCPUs (Intel Xeon).", "convergence of saddles, with the descents to their ends, by B3LYP-D4 in C-PCM water, in PySCF, 7 runs (32 atoms): 270 to 1,465 s each on 16 vCPUs (AMD EPYC, Intel Xeon).", "relaxation of the lowest candidates by B3LYP-D4 in C-PCM water, in PySCF, 5 runs (32 atoms): 463 to 709 s each on 16 vCPUs (AMD EPYC, Intel Xeon).", "vibrations by B3LYP-D4 in C-PCM water, in PySCF, 9 runs (32 atoms): 627 to 1,009 s each on 32 vCPUs (AMD EPYC, Intel Xeon).", "def2-TZVPD single points in PySCF, in four functionals in SMD water, and in ωB97M-V also in C-PCM and a vacuum, 14 runs (32 atoms): 581 to 1,380 s each on 8 vCPUs (AMD EPYC, Intel Xeon).", "search by a learned potential (OrbMol-v2) plus a model of solvation, 4 runs (11 to 32 atoms): 17 to 1,103 s each on 16 vCPUs (AMD EPYC, Intel Xeon).", "relaxed scan of a bond by B3LYP-D4 in C-PCM water, in PySCF (32 atoms): 8,756 s on 16 vCPUs (AMD EPYC).", "relaxation of the lowest candidates by B3LYP-D4 in C-PCM water, in PySCF, 6 runs (2 to 21 atoms): 12 to 281 s each on 4 vCPUs (AMD EPYC).", "vibrations by B3LYP-D4 in C-PCM water, in PySCF, 4 runs (2 to 11 atoms): 7 to 132 s each on 4 vCPUs (AMD EPYC, Intel Xeon).", "vibrations by B3LYP-D4 in C-PCM water, in PySCF, 2 runs (21 atoms): 340 to 367 s each on 16 vCPUs (AMD EPYC, Intel Xeon).", "def2-TZVPD single points in PySCF, in four functionals in SMD water, and in ωB97M-V also in C-PCM and a vacuum, 6 runs (2 to 21 atoms): 11 to 374 s each on 4 vCPUs (AMD EPYC).", "search by a learned potential (OrbMol-v2) plus a model of solvation, 3 runs (2 to 8 atoms): 11 to 22 s each on 4 vCPUs (AMD EPYC)."]}